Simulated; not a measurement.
{"formula": "ScPtCuAu", "space_group": "I-4m2", "property": "Mössbauer parameters", "of": {"nucleus": "197Au"}, "method": {"name": "r²SCAN", "program": "dft", "known_error": "Those of linear gold(I) were 11 to 38% too small, and those of square-planar gold(III) up to 1.9 mm/s off, most of all where the measured one is near zero."}, "notes": ["Spin–orbit coupling is left out, which can move the gradients at and beside Pt and Au. In our tests it moved some heavy elements' by next to nothing, and Bi's in Bi₂Se₃ by over half.", "The line was fitted to shifts from −1.47 to +2.45 mm/s, so one outside that range may be further off."], "structure": {"cell": {"a": 3.986, "c": 7.934}, "sites": [["Sc", "2a", 0, 0, 0], ["Pt", "2c", 0, 0.5, 0.25], ["Cu", "2b", 0, 0, 0.5], ["Au", "2d", 0, 0.5, 0.75]], "relaxed_in": "r²SCAN", "starting_structure": "a calculated one from the Alexandria database"}, "values": {"sites": {"Au": {"isomer_shift_mm_per_s": null, "quadrupole_splitting_mm_per_s": 1.21, "Vzz_1e21_V_per_m2": 11.4, "asymmetry": 0, "Vzz_axis": "along c"}}}, "ground_state": {"method": "r²SCAN", "program": "dft", "energy_above_hull_meV_per_atom": 87, "magnetic_order": "none"}, "notes_on_the_results": {"notes": ["The parameters are for atoms at rest. Velocities are for the γ ray of 77.3 keV. The splitting has the sign of eQVzz, for the ground level's tabulated quadrupole moment Q of +547 mb (Stone, IAEA, INDC(NDS)-0833, 2021).", "At Au the isomer shift comes out as +3.44 mm/s.", "By Löwdin's projections in the DFT code, Au's d orbitals hold 9.59 electrons, and dxy + dx²−y² − (dxz + dyz)/2 − dz² is −0.02, with z along the axis of Vzz. These counts move charge from anions to cations, so they compare only between sites with like neighbours, and to about 0.03 electron. A positive imbalance makes Vzz more positive, but uneven p orbitals, which aren't counted, often outweigh it.", "The isomer shift is against a source in Pt, from the density at the nucleus by a straight line that is fitted to the measured shifts of 12 sites. It misses those by nearly a fifth of their range, so the shift isn't given as a value."]}, "run_times": {"this_property": ["r²SCAN single point with electric field gradients (4 atoms, 16,000 k-points): 4.1 min on 4 vCPUs (Intel Xeon).", "r²SCAN single point with electric field gradients on a coarser k-mesh as a check (4 atoms, 6,615 k-points): 80 s on 4 vCPUs (Intel Xeon).", "r²SCAN single point (4 atoms, 3,456 k-points): 31 s on 4 vCPUs (Intel Xeon).", "Together these used 24 vCPU-minutes."]}}